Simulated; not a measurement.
{"formula": "Mo8P5", "space_group": "Pm", "property": "surface energy and work function", "of": {"face": "(1 0 0)", "terminations": ["half a plane of P, with P at 0.18 Å and Mo at 0.28 Å beneath it as cut", "half a plane of P, with 2 Mo at 0.87 Å beneath it as cut"]}, "method": {"name": "r²SCAN on a slab", "program": "dft", "known_error": "In our r²SCAN tests, work functions were 0.2 eV too low on average and up to 0.7 (37 faces of 16 crystals), and five elements' mean surface energies within 21% of measurement; compounds' are untested."}, "notes": ["The surface stress is rough: in our test on one face of a metal, it went from 0.8 to 1.9 N/m with the mesh and the thickness.", "The cut leaves half of one plane on each side, and a face that ends in a whole plane can have very different values.", "The cut breaks 26.5 Mo–Mo (3.05 to 3.17 Å) and 26.5 Mo–P (2.35 to 2.95 Å) bonds per nm², for the two new faces together.", "The slab's two sides differ, so its energy and stress are their means, and any pair of numbers is in the order of the terminations.", "The slab is bare and stoichiometric. A learned potential (PET-OMat) chose its cut and starting positions, from which r²SCAN relaxed it, with its middle held. A reconstruction may have been missed, and no other thickness was tried."], "structure": {"cell": {"a": 6.537, "b": 3.204, "c": 9.412, "beta": 109.51}, "sites": [["Mo", "1a", 0, 0, 0], ["Mo", "1a", 0.008, 0, 0.3215], ["Mo", "1a", 0.2142, 0, 0.7545], ["Mo", "1a", 0.4451, 0, 0.5316], ["Mo", "1a", 0.568, 0, 0.0589], ["Mo", "1b", 0.3394, 0.5, 0.2499], ["Mo", "1b", 0.6071, 0.5, 0.8029], ["Mo", "1b", 0.8177, 0.5, 0.5324], ["P", "1a", 0.6337, 0, 0.3262], ["P", "1a", 0.8337, 0, 0.733], ["P", "1b", 0.187, 0.5, 0.5397], ["P", "1b", 0.2727, 0.5, 0.9595], ["P", "1b", 0.8628, 0.5, 0.127]], "relaxed_in": "r²SCAN", "starting_structure": "a measured one from the Crystallography Open Database", "slab": {"atoms": 52, "thickness_A": 12.3, "surface_cell": {"a": 6.41, "b": 9.41, "gamma": 90.0}}}, "values": {"mean_surface_energy_J_per_m2": 2.04, "work_function_eV": [4.67, 4.53], "mean_tensile_surface_stress_averaged_over_directions_N_per_m": 2.6, "outer_atoms_move_out_from_slab_middle_A": [{"P": -0.02}, {"P": 0.32}]}, "ground_state": {"method": "r²SCAN", "program": "dft", "energy_above_hull_meV_per_atom": 31, "magnetic_order": "none"}, "notes_on_the_results": {"notes": ["Another cut of this face gives 2.11 J/m², as the mean of its two sides."]}, "run_times": {"this_property": ["The learned potential PET-OMat, first guess at the structure, which DFT may not use (13 atoms): 11 s on 4 vCPUs (AMD EPYC).", "The learned potential PET-OMat, screening and relaxations of candidate slabs, 3 runs (at most 112 atoms): from 51 s (1 face) to 3.5 min (12 faces) on 16 vCPUs (Intel Xeon), summing to 5.2 min.", "r²SCAN relaxation in a fixed cell, 5 runs (cell with vacuum): from 48 s (26 atoms, 48 k-points, 8 steps) to 2.1 min (52 atoms, 24 k-points, 10 steps) on 16 vCPUs (AMD EPYC), summing to 7.0 min.", "r²SCAN single point, 9 runs: from 28 s (13 atoms, 1,122 k-points) to 1.7 min (26 atoms, 153 k-points, cell with vacuum) on 16 vCPUs, summing to 8.0 min.", "Together these used 5.4 vCPU-hours.", "These runs were for 5 cuts of its faces together."]}}